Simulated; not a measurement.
{"formula": "Cu2InGaS4", "space_group": "I-42m", "property": "second-order optical susceptibility", "method": {"name": "r²SCAN perturbation theory to third order, for the electrons at low frequency with the ions held", "program": "The DFT code, with our own scripts for the figures over directions", "known_error": "The error of these figures isn't known, since our tests against measurement counted no such run."}, "notes": ["The response has local fields but no excitons, and keeps r²SCAN's own gap, which is about 0.6 eV on its k-mesh, though a mesh can miss the band edges.", "Copper's filled 3d levels lie too high in r²SCAN, which often makes the gap far too narrow, so the electrons' response may be several times too large.", "A direction in square brackets is a lattice vector's.", "The remaining notes are on the crystal's structure and ground state.", "r²SCAN puts Cu's and Ag's filled d levels too high, so such a compound's gap is typically 0.6 to 1.1 eV too narrow, and can close."], "caution": "Some of these results are doubtful; see the notes after them.", "values": {"powder_d_pm_per_V": null, "largest_d_with_pump_and_harmonic_polarised_alike_pm_per_V": null}, "structure": {"cell": {"a": 5.427, "c": 10.775}, "sites": [["Cu", "4d", 0, 0.5, 0.25], ["In", "2a", 0, 0, 0], ["Ga", "2b", 0, 0, 0.5], ["S", "8i", 0.2346, 0.2346, 0.3672]], "relaxed_in": "r²SCAN", "starting_structure": "a calculated one from the Alexandria database"}, "ground_state": {"method": "r²SCAN", "program": "dft", "energy_above_hull_meV_per_atom": 3, "magnetic_order": "none"}, "notes_on_the_results": {"notes": ["This run failed a check, so its figures are only in these notes, as calculated, and aren't given as values. In r²SCAN the least direct gap is only 0.59 eV, under our limit of 0.7 eV, below which a response of third order depends strongly on the gap, and may not be converged.", "d = χ⁽²⁾/2 in pm/V, with x, y and z along a, b and c: d₁₄ = −10.6, and symmetry gives the rest.", "Kurtz and Perry's root mean square over orientations, as for a powder, is 8.94 pm/V. With the pump and its harmonic polarised alike, d reaches 12.2 pm/V, along [221].", "The electrons' refractive index at low frequency is 2.791 for light polarised across c and 2.856 along it. Miller's ratio, the powder's d over the cube of the mean susceptibility of 6.91, is 0.027 pm/V. The run bounds its own numerical error at 0.02 pm/V in an entry of d."]}, "run_times": {"this_property": ["r²SCAN DFPT Raman tensors and χ⁽²⁾ with their ground state (8 atoms, 5×5×5 k-mesh, 8×8×8 k-mesh for the density and further k-points of its own for the field's response): 5.5 min on 16 vCPUs (Intel Xeon)."]}}